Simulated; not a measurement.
{"formula": "NH6AsO4", "space_group": "I-42d", "property": "the elastic constants, and the bulk, shear and Young's moduli", "method": {"name": "small strains, starting from the crystal as relaxed in r²SCAN+D4", "program": "our DFT code", "run_in": "r²SCAN+D4", "as_run": ["Our DFT code strained the relaxed crystal, in r²SCAN+D4."], "in_general": "The cell is strained slightly along each independent direction, its atoms are relaxed, and the elastic constants are read from the stresses, in the ground state's own method and magnetic order. The moduli are Hill's means for a dense polycrystal at 0 K. They say how a perfect crystal gives at first, and nothing of when it yields or breaks. Our DFT code, VASP or ABINIT gives the forces and stresses, and our own scripts fit the constants to them. Outside our DFT code they also relax the atoms, and they correct VASP's stress for its cutoff.", "caveats": ["In the real crystal, the H of each of the shortest hydrogen bonds lies in one of two places at random. Here it lies midway between them."]}, "notes": ["Our DFT code strained the relaxed crystal, in r²SCAN+D4."], "caution": "Some of these results are doubtful; see the notes after them.", "values": {"bulk_modulus_in_GPa": null, "shear_modulus_in_GPa": null, "Young's_modulus_in_GPa": null}, "structure": {"cell": {"a": 7.571, "c": 7.673}, "sites": [["N", "4a", 0, 0, 0], ["H", "8d", 0.3441, 0.25, 0.125], ["H", "16e", 0.0192, 0.6106, 0.3255], ["As", "4b", 0, 0, 0.5], ["O", "16e", 0.0913, 0.6608, 0.8736]], "relaxed_in": "r²SCAN+D4", "starting_structure": "a calculated one from the Materials Project"}, "notes_on_the_results": {"notes": ["Stiffness: a strain of about 1% moves atoms by up to 0.20 Å, and that cell ends about 3 meV per atom below the relaxed crystal. So the crystal is unstable, or only a small barrier keeps it from a lower structure, and there are no reliable elastic constants. Atoms of the site H1 move furthest, one of them roughly along b, under the strain ε₂ = +1%, ε₅ = −1.5% (x along a and y in the plane of a and b).", "A linear fit to the stresses all the same gives, in GPa, C₁₁ = 88.4, C₁₂ = 23.8, C₁₃ = 24.4, C₃₃ = 32.4, C₄₄ = 9.9, C₆₆ = 10.7 (atoms relaxed under strains of about 1%, x along a and y in the plane of a and b). Hill's mean of those gives a bulk modulus of 35.1 GPa and a shear modulus of 13.5 GPa. These numbers may be far off, and don't count as results.", "That fit includes the lower structure's stress, so its numbers aren't this crystal's."]}, "run_times": {"this_calculation": ["Our DFT code, r²SCAN+D4 relaxation in a fixed cell for the elastic constants, 5 runs (24 atoms, 5×5×5 k-mesh): from 4 s (1 step) to 3.7 min (20 steps) on 16 vCPUs, summing to 6.2 min."]}}